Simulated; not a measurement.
{"formula": "NbRh2Au", "space_group": "P4/mmm", "property": "plasma frequency and Fermi velocity", "method": {"name": "r²SCAN", "program": "The DFT code and BoltzTraP2 26.3.1", "known_error": "In our tests on 28 metals, its plasma frequencies missed the measured ones by 13% in the median and were mostly too high, most of all in the magnets Fe and FeSn, at 1.7 and 2.6 times the measured."}, "notes": ["BoltzTraP2 interpolated the bands from 295 irreducible k-points. The sums over the Fermi surface are at 300 K, without spin–orbit coupling. The plasma frequency is Drude's, unscreened. All electrons are taken to have one mean free path λ, which isn't calculated. Correlations that make electrons heavier are left out."], "structure": {"cell": {"a": 4.051, "c": 3.734}, "sites": [["Nb", "1a", 0, 0, 0], ["Rh", "2e", 0, 0.5, 0.5], ["Au", "1c", 0.5, 0.5, 0]], "relaxed_in": "r²SCAN", "starting_structure": "a calculated one from the Alexandria database"}, "values": {"plasma_frequency_eV": 3.16, "rms_fermi_velocity_1e5_m_per_s": 4.62, "resistivity_times_mean_free_path_1e-16_ohm_m2": 26.9, "lowest_plasma_frequency_eV": 2.81, "highest_plasma_frequency_eV": 3.33, "resistivity_times_mean_free_path_along_best_axis_1e-16_ohm_m2": 25.9, "resistivity_times_mean_free_path_along_worst_axis_1e-16_ohm_m2": 29.1}, "ground_state": {"method": "r²SCAN", "program": "dft", "energy_above_hull_meV_per_atom": 48, "magnetic_order": "none"}, "notes_on_the_results": {"notes": ["The plasma frequency is 3.33 eV in the ab plane and 2.81 along c, with a root mean square of 3.16. On their own k-mesh, these sums have 0.27 states per eV and atom at the Fermi level.", "The resistivity times λ is 25.9 × 10⁻¹⁶ Ω m² in the ab plane and 29.1 along c, with a harmonic mean of 26.9."]}, "run_times": {"this_property": ["r²SCAN single point with band energies, 3 runs (4 atoms, 686 k-points): from 10 s (bands at 125 k-points) to 17 s (bands at 320 k-points) on 4 vCPUs (Intel Xeon), summing to 37 s.", "BoltzTraP2, band interpolation and Boltzmann transport, 2 runs (4 atoms, 7 bands): 6 s (125 irreducible k-points) and 6 s (295 irreducible k-points) on 4 vCPUs (AMD EPYC).", "Together these used 3.3 vCPU-minutes."]}}